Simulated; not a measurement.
{"formula": "BaRu2O8", "space_group": "C2/m", "property": "lattice thermal conductivity", "of": {"temperature_K": 600}, "method": {"name": "the phonons' Boltzmann equation by relaxation times, with three-phonon and isotope scattering but none by electrons or spins, and wave-like tunnelling between branches, on forces from r²SCAN", "program": "The DFT code and phono3py 4.13, with our own scripts for the force constants", "known_error": "In our tests near 300 K, some in PBEsol, crystals that were too anharmonic for this method or had imaginary modes came out at 0.3 to 4 times the measured value."}, "notes": ["The crystal is taken as perfectly ordered, and any mixing of its elements on one kind of site, as in a solid solution, would usually lower the conductivity, and greatly if their masses differ widely.", "An element's sites are numbered in the order in which the structure lists them.", "The supercells' electrons are smeared by 0.2 eV, which weakens any anomaly that comes from the Fermi surface.", "Wavevectors q are in the reciprocal axes of the conventional cell.", "The remaining notes are on the crystal's structure and ground state.", "Without a U, r²SCAN can turn an insulating oxide or halide with moments into a metal.", "r²SCAN can give a metal moments that are too large, or that the real one lacks, and can choose the wrong order."], "caution": "Some of these results are doubtful; see the notes after them.", "structure": {"cell": {"a": 10.806, "b": 5.318, "c": 6.742, "beta": 111.63}, "sites": [["Ba", "2a", 0, 0, 0], ["Ru", "4i", 0.2115, 0, 0.694], ["O", "4i", 0.1666, 0, 0.4193], ["O", "4i", 0.3828, 0, 0.8186], ["O", "8j", 0.1442, 0.2507, 0.7802]], "relaxed_in": "r²SCAN", "starting_structure": "a calculated one from the Alexandria database"}, "values": {"conductivity_W_per_m_K": null}, "ground_state": {"method": "r²SCAN", "program": "dft", "energy_above_hull_meV_per_atom": 100, "magnetic_order": "ferromagnetic", "kind_of_order_is_decided_in_this_method": false}, "notes_on_the_results": {"notes": ["The conductivity isn't settled, since the fitted force constants give imaginary phonons, among them one of 20i cm⁻¹ at q = (0, 0, 1/2) (in the Brillouin zone of C2/m), with 88% of its kinetic energy on O (57% on O3 and 18% on O2) and 12% on Ba, so the crystal may be unstable at 0 K in this method, though the error from the fit or the k-points can be as large in a soft mode.", "With the imaginary modes simply left out, phono3py gives 0.54 W/(m K) at 600 K, as a mean over directions, with principal values from 0.44 to 0.63. That is by relaxation times and tunnelling, and without four-phonon scattering. It may be far off, and counts as no value. In our test in DFT, five real crystals with modes of up to 110i cm⁻¹ came out at 0.3 to 1.9 times their measured conductivities.", "The forces are those of the ferromagnetic state that was calculated, at 0 K. Heat that the spins carry is left out, and so is their scattering of phonons. That scattering would lower the lattice's part, above all where the spins are disordered. In r²SCAN the crystal has no gap, or one of under 0.1 eV. Heat that electrons carry, which is most of a good metal's, is left out, and so is their scattering of phonons. In our test, InAs, InSb and black phosphorus, whose calculated gaps are under 0.1 eV, came within 13% of their measured conductivities. Cu, TiC and θ-TaN came within 15% of the lattice's part in published calculations that have that scattering, but W was 4 times as high. Al was about 2 to 3.5 times as high as published even without it. TiN, HfN, TaC and NbC, which were checked for their high values, were 4 to 9 times as high as published lattice parts.", "A separate calculation of its harmonic spectrum, by frozen waves, found no imaginary mode at its own wavevectors.", "The remaining notes are on the crystal's structure and ground state.", "The magnetic order is undecided, since the lowest states are too close to rank with confidence.", "The ground state leaves out spin–orbit coupling, which is strong on Ru, and can change or remove the moments, and with them the order and any gap."]}, "run_times": {"this_property": ["Drawing of randomly displaced supercells: 2 s on 4 vCPUs (AMD EPYC).", "r²SCAN single point, 132 runs (spin-polarised): from 23 s (33 atoms, 36 k-points) to 3.1 min (55 atoms, 60 k-points) on 16 vCPUs (AMD EPYC), summing to 2.3 h.", "phono3py, harmonic phonons, after a fit of force constants to given forces (11 atoms, 990 q-points): 49 s on 16 vCPUs (Intel Xeon).", "phono3py, phonon Boltzmann transport by relaxation times with three-phonon scattering, after a fit of force constants to given forces (11 atoms, 990 q-points): 4.6 min on 16 vCPUs (AMD EPYC).", "Together these used 38 vCPU-hours."]}}